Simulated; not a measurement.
{"formula": "Mg2Co3Ga", "space_group": "P6_3/mmc", "property": "magnetic moments under pressure", "method": {"name": "r²SCAN, from cells of slightly less and more volume with the shape and atoms relaxed, at 0 K", "program": "dft", "known_error": "In our tests of r²SCAN on three strongly magnetic metals, the net moment's fall with pressure was within 12% of the measured one in two of them, but three times too small in YFe₂, and in 29 crystals whose d ln m/d ln V was 1 or more, another meta-GGA found no magnetic order in half, and typically differed by a factor of two in the rest."}, "notes": ["The remaining notes are on the crystal's structure and ground state.", "r²SCAN puts the magnetic metals Cr, Fe and Co too low in energy beside many of their compounds, so one that has been made can seem unstable, most of all where that element is among its competing phases.", "r²SCAN can give a metal moments that are too large, or that the real one lacks, and can choose the wrong order."], "caution": "The crystal's structure or ground state is in some doubt; see the notes after the results.", "values": {"log_moment_slope_with_log_volume": 0.76, "hydrostatic_bulk_modulus_GPa": 116}, "structure": {"cell": {"a": 4.895, "c": 8.021}, "sites": [["Mg", "4f", "1/3", "2/3", 0.0679], ["Co", "6h", 0.8296, 0.6592, 0.25], ["Ga", "2a", 0, 0, 0]], "relaxed_in": "r²SCAN", "starting_structure": "a calculated one from the Open Quantum Materials Database"}, "ground_state": {"method": "r²SCAN", "program": "dft", "energy_above_hull_meV_per_atom": 9, "magnetic_order": "ferromagnetic"}, "notes_on_the_results": {"notes": ["With 2% less and more volume (steps of 0.02 in ln V), and the shape and atoms relaxed, in the same magnetic order, the pressure changes by +2.43 and −2.21 GPa, which is a bulk modulus of 116 GPa. Each 1% of volume changes a by 0.32% and c by 0.36%.", "The integral of the spin density's size, which is 0.92 μB per atom, changes by −1.50% when squeezed and by +1.56% when stretched, so d ln m/d ln V is 0.76. The net moment changes by −0.036 and +0.039 μB per formula unit.", "The remaining notes are on the crystal's structure and ground state.", "The crystal lies 9 meV per atom above another structure of this formula, one from our own calculations in space group R-3m."]}, "run_times": {"this_property": ["r²SCAN relaxation in a fixed cell, 5 runs (12 atoms, 600 k-points, spin-polarised): from 10 s (1 step) to 27 s (2 steps) on 16 vCPUs, summing to 75 s."]}}